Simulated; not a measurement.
{"formula": "Yb2CdS4", "space_group": "Fd-3m", "property": "the band gap in LAK, TASK, mTASK or HLE17, semilocal stand-ins for a hybrid", "method": {"name": "a meta-GGA made for gaps, starting from the crystal as relaxed in r²SCAN", "program": "VASP 6.6.1", "settings": {"functional": "mTASK"}, "in_general": "Each meta-GGA is self-consistent on the ground state's structure and magnetic order, without spin–orbit coupling. Against measured gaps, our mean signed errors for s–p semiconductors and for insulators over 4.5 eV were: TASK +0.1 and −0.5 eV, mTASK +0.4 and +0.5, LAK −0.2 and −2.4, HLE17 −0.3 and −1.7, and r²SCAN −0.6 and −2.5. All were low for oxides with empty d shells, and TASK averaged −0.7 in oxides and fluorides. VASP gives the levels, and our own scripts find the band edges. Any check in GPAW calls Libxc through a wrapper of our own for LAK and HLE17, and makes some of its PAW files afresh.", "caveats": ["The ground state's runs didn't search the filling of the open d or f shell, so a state of lower energy, perhaps with a gap, may have been missed."]}, "values": {"band_gap_in_mTASK_in_eV": null, "excess_of_the_least_direct_gap_over_the_band_gap_in_mTASK_in_eV": null}, "structure": {"origin_choice": 2, "cell": {"a": 11.12}, "sites": [["Yb", "16c", 0, 0, 0], ["Cd", "8b", 0.375, 0.375, 0.375], ["S", "32e", 0.2424, 0.2424, 0.2424]], "relaxed_in": "r²SCAN", "starting_structure": "a calculated one from the Materials Project"}, "notes_on_the_results": {"notes": ["Band gap in mTASK, by VASP, on the structure and in the magnetic order that r²SCAN gave: not settled, since the electrons did not reach self-consistency. VASP's last run ended with a residual of 0.335 in the density, where under 0.02 is needed."]}, "run_times": {"this_calculation": ["VASP, mTASK ground state and band-edge search, including its r²SCAN start, with its SCF unconverged (14 atoms, 75 k-points, spin-polarised): 3.0 h on 16 vCPUs (AMD EPYC)."]}}